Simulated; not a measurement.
{"formula": "Ba2Sr3In4", "space_group": "P-3m1", "property": "electric field gradients and quadrupole couplings", "method": {"name": "r²SCAN", "program": "dft", "known_error": "In our tests on 74 crystals, 83 quadrupole couplings of various elements lay typically 10% from the measured ones, and within 25% four times in five, though small ones can be far off."}, "notes": ["The gradients are for atoms at rest. Vzz is the tensor's principal value of largest size. A coupling is the size of eQVzz/h, for the isotope's tabulated quadrupole moment Q (Stone, IAEA, INDC(NDS)-0833, 2021). A site's number counts its element's sites in the structure's order.", "Spin–orbit coupling is left out, which can move the gradients at and beside In. In our tests it moved some heavy elements' by next to nothing, and Bi's in Bi₂Se₃ by over half."], "caution": "Some of these results are doubtful; see the notes after them.", "structure": {"cell": {"a": 5.869, "c": 11.518}, "sites": [["Ba", "2d", "1/3", "2/3", 0.2118], ["Sr", "1a", 0, 0, 0], ["Sr", "2d", "1/3", "2/3", 0.5961], ["In", "2c", 0, 0, 0.3718], ["In", "2d", "1/3", "2/3", 0.9097]], "relaxed_in": "r²SCAN", "starting_structure": "a calculated one from the Alexandria database"}, "values": {"sites": {"Ba": {"Vzz_1e21_V_per_m2": -0.4, "asymmetry": 0.0, "isotope": "137Ba", "quadrupole_coupling_size_MHz": 2.26, "highest_NQR_line_MHz": 1.13}, "Sr1": {"Vzz_1e21_V_per_m2": 6.55, "asymmetry": 0.0, "isotope": "87Sr", "quadrupole_coupling_size_MHz": 48.3, "highest_NQR_line_MHz": 8.05}, "Sr2": {"Vzz_1e21_V_per_m2": 0.53, "asymmetry": 0.0, "isotope": "87Sr", "quadrupole_coupling_size_MHz": 3.93, "highest_NQR_line_MHz": 0.655}, "In1": {"Vzz_1e21_V_per_m2": 4.56, "asymmetry": 0.0, "Vzz_axis": "along c (towards a neighbouring In)", "isotope": "115In", "quadrupole_coupling_size_MHz": 85.1, "highest_NQR_line_MHz": 14.2}, "In2": {"Vzz_1e21_V_per_m2": -0.73, "asymmetry": 0.0, "Vzz_axis": "along c (along its bonds to Ba and Sr)", "isotope": "115In", "quadrupole_coupling_size_MHz": 13.6, "highest_NQR_line_MHz": 2.27}}}, "ground_state": {"method": "r²SCAN", "program": "dft", "energy_above_hull_meV_per_atom": 64, "magnetic_order": "none"}, "notes_on_the_results": {"notes": ["By Löwdin's projections, In1's p orbital along the axis of Vzz holds 0.68 electrons, and the two across it 0.82 each on average; In2's p orbital along the axis of Vzz holds 0.71 electrons, and the two across it 0.70 each on average. These counts move charge from anions to cations, so they compare only between sites with like neighbours, and to about 0.03 electron. In our tests an imbalance of under 0.2 electron followed the gradient poorly.", "At Ba, Sr1 and Sr2, a coarser mesh of k-points may change the gradient by up to a quarter, or by 0.04 × 10²¹ V/m² where it is small."]}, "run_times": {"this_property": ["r²SCAN single point with electric field gradients, 2 runs (9 atoms): 10 s (726 k-points) and 18 s (1,344 k-points) on 16 vCPUs (AMD EPYC).", "r²SCAN single point (9 atoms, 375 k-points): 30 s on 4 vCPUs (AMD EPYC).", "Together these used 9.5 vCPU-minutes."]}}